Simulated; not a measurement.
{"formula": "ScTi2VO6", "space_group": "P1", "property": "effective masses", "method": {"name": "r²SCAN+U without spin–orbit coupling or phonons, as the bare bands' conductivity masses, averaged over each edge's carriers at 300 K", "program": "The DFT code and BoltzTraP2 26.3.1"}, "notes": ["A carrier's mass is the harmonic mean over directions.", "The distance to the next band is the least at one k-point, among the states within 0.1 eV of the edge.", "The moments are held in their order, which a real crystal may have lost at 300 K. Another order, even of nearly the same energy, can halve or double a heavy mass.", "These masses can depend strongly on the U, and with the same U two codes differed by a quarter in one of our tests. Real carriers in such a crystal may hop as small polarons, which are left out.", "The remaining notes are on the crystal's structure and ground state.", "In our tests on oxides, the gap in r²SCAN with a U missed measured ones by 0.5 eV on average, and was about as often too wide as too narrow.", "r²SCAN+U can choose the wrong magnetic order, or give one to a crystal that really has none.", "With a U, an order of the d orbitals can distort a crystal far more than it really does."], "caution": "Some of these results are doubtful; see the notes after them.", "values": {"electron_mass_mₑ": 6.1, "electron_masses_by_direction_mₑ": {"at 17° from the normal to the ac plane": 4.9, "at 28° from a": 5.4, "at 17° from c": 10}, "electron_density_of_states_mass_mₑ": 7.1, "effective_density_of_conduction_states_at_300_K_per_cm3": 4.8e+20, "distance_to_the_next_conduction_band_of_its_spin_eV": 0.04, "hole_mass_mₑ": 4.2, "hole_masses_by_direction_mₑ": {"at 13° from [101]": 2.0, "at 13° from [110]": 5.8, "at 6° from [011]": 32}, "hole_density_of_states_mass_mₑ": 6.4, "effective_density_of_valence_states_at_300_K_per_cm3": 4.1e+20, "distance_to_the_next_valence_band_of_its_spin_eV": 0.12}, "structure": {"cell": {"a": 5.166, "b": 5.179, "c": 5.53, "alpha": 90.71, "beta": 117.22, "gamma": 119.69}, "sites": [["Sc", "1a", 0, 0, 0], ["Ti", "1a", 0.5776, 0.2913, 0.8607], ["Ti", "1a", 0.5817, 0.7907, 0.3739], ["V", "1a", 0.9848, 0.4976, 0.4704], ["O", "1a", 0.0794, 0.6809, 0.1611], ["O", "1a", 0.1118, 0.9306, 0.6773], ["O", "1a", 0.4867, 0.413, 0.1723], ["O", "1a", 0.4943, 0.5755, 0.6814], ["O", "1a", 0.7537, 0.1814, 0.6718], ["O", "1a", 0.7617, 0.0898, 0.164]], "relaxed_in": "r²SCAN+U (U = 1.4 eV on Ti and 1 eV on V)", "starting_structure": "a calculated one from the Alexandria database"}, "ground_state": {"method": "r²SCAN+U", "program": "dft", "energy_above_hull_meV_per_atom": 26, "magnetic_order": "antiferromagnetic"}, "notes_on_the_results": {"notes": ["The gap of these bands, 0.96 eV, is well under HSE06's, 1.71, but HSE06 can overstate the gaps of such compounds, so either may be the nearer.", "The magnetic cell is twice as large as the crystal's primitive cell. That folds the bands, so the next band can be the same one, brought from another wavevector.", "The remaining notes are on the crystal's structure and ground state.", "The crystal's relaxation began in space group R3 with 10 atoms in the primitive cell, and didn't keep that symmetry."], "on_the_method": {"known_error": "We have no test on magnets or on bands as narrow as its electrons' and holes', whose masses depend strongly on the functional and the U, and whose real carriers often hop as small polarons."}}, "run_times": {"this_property": ["r²SCAN+U single point with band energies, 5 runs (20 atoms, 192 k-points, spin-polarised): from 62 s (bands at 122 k-points) to 2.1 min (bands at 320 k-points) on 16 vCPUs (AMD EPYC), summing to 7.9 min.", "BoltzTraP2, band interpolation and Boltzmann transport (20 atoms, 20 bands, 384 irreducible k-points): 8 s on 4 vCPUs (AMD EPYC).", "Together these used 2.1 vCPU-hours."]}}